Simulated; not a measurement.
{"material": "amorphous ZrO₂", "defect": "C in place of Zr", "method": "These results are calculated by density functional theory, in the hybrid HSE06 unless a key names another functional. The film is modelled by 6 periodic cells, with no surface, which were chosen from 12 for a low energy and a wide gap. First the learned potential PET-MAD-S 1.6 quenched them from the melt at about 70 K/ps, with springs to keep hot anions from pairing. r²SCAN then aged each by keeping whichever of over 100 local disturbances lowered it, and r²SCAN+rVV10 relaxed it to zero stress. Plain r²SCAN then relaxed its atoms once more. Each site is a random Zr atom of a cell. The film only relaxes about the defect, and isn't melted or annealed with it, so an impurity that was there during growth may be bonded otherwise. Our plane-wave PAW DFT code relaxed each charge at fixed volume and spin, first in r²SCAN (500 eV) from distorted starts and from the neighbouring charges' structures, and then in HSE06 (450 eV) from the best of those, at Γ. Spin–orbit coupling and zero-point motion are left out. Charged cells have Kumagai and Oba's correction, and vertical levels that of Gake et al., both in our own code, with the film's dielectric constants from perturbation theory in r²SCAN, at Γ in one to three of its cells.", "known_error": "In our tests, mostly on vacancies, H and main-group guests in oxides and nitrides, a site's thermodynamic level in HSE06 moved by 0.05 eV in VASP at the same structures (root mean square), by 0.2 in a cell four times as large, and by 0.2 with 60% more starts, which moved a mean of six sites by 0.1. Most hardly moved, and a few by 1 eV or more. Those starts moved HSE06's vertical levels by 0.4 eV, and formation energies in both HSE06 and r²SCAN by 0.2, apart from two sites in Si₃N₄. Where we compared them, HSE06's gaps of such cells lay from about 1.5 eV under measured ones (SiO₂ and AlN) to about 1 over (Nb₂O₅), so whether a level near an edge is in a real film's gap isn't settled.", "check_against_measurements": "In HSE06, eleven vertical levels in amorphous oxides were 0.9 eV from measured absorption, photoemission and detrapping energies (root mean square), which misses our bar of 0.6, though an absorption also has the attraction that these leave out. The error in a change was 1.2 eV, against 2.1 for predicting none. HSE06's thermodynamic levels in two silicate glasses failed against redox potentials in melts: under 80% of pairs were in order, and changes were worse than predicting none. A melt compensates each charge and these cells don't, and the errors follow the defect's charge, by about 1 eV for each unit.", "definitions": "A level is the Fermi level at which two relaxed charges are equal in energy, whatever barrier lies between them. A vertical level keeps the atoms of its first charge, and has no attraction between electron and hole. Each method's edges are its own highest filled and lowest empty levels of the same cell with nothing added. They can be tail states, and they and the film's own traps can lie on the miscoordinated atoms that a fast quench leaves. U is the level at which a charge gains an electron less that at which it loses one. It is given only at sites where every carrier is on or beside the defect, and the spin on the C changes in both steps with no bond between anions made or broken, so its mean needn't be the difference of the mean levels. A carrier counts as spread if under about half of it lies in a sphere of 15 atoms' volume. So small a cell can't hold a shallow, hydrogen-like state. A state with no unpaired electron is spin-restricted. Each method has its own state of each charge, which is the lowest that it found, except that one with a spread carrier has to be 0.7 eV lower to count, and one with a carrier trapped elsewhere 0.5 eV. Charges that weren't tried can be lower, as the film itself can trap further carriers. A bond is any contact within 0.45 Å of the covalent radii's sum that no third atom bridges at over 80°. Formation energies have the Fermi level at the method's own valence edge, and exchange atoms with graphite and ω-Zr. They leave out what the glass itself gained, where undoing the defect shows a gain. If the C held all the change, its formal valence would be the charge plus 4. An atom's spin or share is that in its Voronoi cell.", "charges_tried": ["+1", "0", "−1", "−2"], "site": "3 of 6", "place_angstrom": [1.01, 1.56, 10.16], "bonds_of_the_Zr_that_was_there_in_r2scan": "O at 2.05, O at 2.06, O at 2.12, O at 2.13, O at 2.14, O at 2.14 Å", "the_host_cells_atoms_by_number_of_bonds_in_r2scan": {"O": {"2": 2, "3": 44, "4": 26}, "Zr": {"5": 1, "6": 14, "7": 17, "8": 4}}, "structure_before_relaxing_made_from_the_r2scan_host": {"lattice_angstrom": [[10.934, -0.122, 0.162], [-0.114, 11.28, 0.072], [0.161, 0.07, 10.862]], "positions_angstrom": {"O1": [3.13, 9.31, 3.2], "O2": [2.6, 5.38, 9.8], "O3": [5.47, 4.79, 5.38], "O4": [10.8, 6.61, 10.31], "O5": [4.55, 7.03, 3.26], "O6": [2.62, 10.76, 8.12], "O7": [4.6, 0.75, 9.43], "O8": [3.43, 4.46, 2.07], "O9": [6.38, 7.21, 7.99], "O10": [10.29, 1.44, 11.53], "O11": [7.09, 6.42, 3.68], "O12": [6.81, 1.28, 4.74], "O13": [9.45, -0.11, 6.65], "O14": [0.7, 9.49, 3.93], "O15": [7.52, 9.7, 7.96], "O16": [8.4, 7.69, 9.93], "O17": [2.09, 2.19, 8.44], "O18": [2.09, 0.56, 2.9], "O19": [9.95, 2.79, 7.47], "O20": [8.09, 10.7, 4.19], "O21": [4.83, 9.09, 8.9], "O22": [7.8, 10.85, 10.19], "O23": [1.36, 7.56, 6.01], "O24": [4.35, 2.72, 0.36], "O25": [3.5, 4.63, 7.32], "O26": [9.49, 7.07, 3.08], "O27": [10.01, 9.75, 10.71], "O28": [7.24, 2.45, 10.12], "O29": [2.85, 8.97, 0.73], "O30": [9.56, 6.37, 6.43], "O31": [8.59, 5.69, 1.14], "O32": [11.3, 3.45, 9.98], "O33": [6.01, 9.33, 2.89], "O34": [0.92, 5.54, 1.14], "O35": [10.4, 11.09, 2.65], "O36": [4.42, 11.37, 4.52], "O37": [10.81, 5.21, 4.39], "O38": [1.76, 3.09, 3.58], "O39": [4.76, 0.81, 1.92], "O40": [8.69, 3.93, 5.16], "O41": [4.44, 7.04, 6.27], "O42": [0.84, 10.7, 6.16], "O43": [-0.87, 3.77, 2.12], "O44": [10.79, 1.36, 4.8], "O45": [3.03, 5.32, 4.55], "O46": [4.48, 3.01, 3.83], "O47": [6.97, 3.86, 3.37], "O48": [7.43, 1.69, 7.17], "O49": [7.08, 4.29, 7.31], "O50": [3.61, 6.7, 0.73], "O51": [1.58, 7.08, 3.39], "O52": [0.49, 8.33, 1.2], "O53": [8.52, -2.15, 1.88], "O54": [2.6, 1.38, 5.91], "O55": [9.32, 8.7, 5.12], "O56": [7.27, 0.68, 1.59], "O57": [3.28, 9.25, 5.98], "O58": [-0.09, 0.63, 8.6], "O59": [2.0, -0.06, 10.96], "O60": [5.85, 5.12, 1.22], "O61": [8.75, 4.98, 9.45], "O62": [4.89, 2.57, 6.55], "O63": [2.16, 8.43, 9.18], "O64": [5.61, 5.13, 9.49], "O65": [1.75, 2.48, 11.95], "O66": [5.15, 10.12, 0.27], "O67": [11.18, 5.35, 8.0], "O68": [6.61, 9.12, 5.47], "O69": [5.36, 10.92, 7.0], "O70": [6.27, 7.72, 11.27], "O71": [10.48, 8.63, 8.12], "O72": [1.26, 3.57, 6.27], "Zr73": [6.75, 3.14, 5.47], "Zr74": [9.7, 6.71, 8.46], "Zr75": [10.09, 10.6, 4.74], "Zr76": [8.11, 3.04, 8.47], "Zr77": [9.52, 7.8, 0.93], "Zr78": [0.22, 1.96, 2.57], "Zr79": [1.61, 5.07, 3.0], "Zr80": [6.15, 0.06, 3.25], "Zr81": [8.96, -0.27, 1.03], "Zr82": [0.53, 1.47, 6.7], "Zr83": [10.26, 4.59, 0.39], "Zr84": [1.49, 9.95, 1.99], "Zr85": [1.77, 4.26, 8.33], "Zr86": [3.31, 3.48, 5.48], "Zr87": [4.24, 4.82, 10.97], "Zr88": [5.41, 5.53, 7.36], "Zr89": [6.99, 5.89, -0.26], "Zr90": [7.69, 8.39, 3.82], "Zr91": [8.64, 5.02, 3.35], "Zr92": [4.13, 0.97, 7.46], "Zr93": [3.44, 10.21, 9.93], "Zr94": [5.26, 5.06, 3.3], "Zr95": [5.36, 8.72, 6.94], "Zr96": [4.59, 8.38, 1.72], "Zr97": [3.38, 2.28, 2.22], "Zr98": [1.96, 7.23, 10.82], "Zr99": [10.34, 4.45, 6.24], "Zr100": [7.32, 11.15, 6.26], "Zr101": [2.62, 10.86, 4.73], "Zr102": [10.79, 7.36, 4.73], "Zr103": [9.37, 10.25, 8.75], "Zr104": [3.12, 7.51, 4.69], "Zr105": [1.57, 9.12, 7.35], "Zr106": [6.62, 9.15, 9.83], "Zr107": [5.93, 1.19, 10.98], "C108": [1.01, 1.56, 10.16]}}, "gap_in_hse06_ev": 5.15, "gap_in_r2scan_ev": 3.99, "levels": [{"charges": "+1/0", "above_valence_edge_in_hse06_ev": 1.03, "below_conduction_edge_in_hse06_ev": 4.12, "above_valence_edge_in_r2scan_ev": 0.39, "notes_on_hse06": ["Here a carrier lies mainly on the film's atoms beyond the defect's first neighbours at charge +1, in a trap that the film has anyway or that the defect made."]}, {"charges": "0/−1", "above_valence_edge_in_hse06_ev": 4.68, "below_conduction_edge_in_hse06_ev": 0.47, "above_valence_edge_in_r2scan_ev": 3.78}, {"charges": "−1/−2", "above_valence_edge_in_hse06_ev": 3.57, "below_conduction_edge_in_hse06_ev": 1.58, "above_valence_edge_in_r2scan_ev": 2.73}, {"charges": "0/−2", "above_valence_edge_in_hse06_ev": 4.12, "below_conduction_edge_in_hse06_ev": 1.02, "above_valence_edge_in_r2scan_ev": 3.26}], "vertical_levels": [{"from_charge": "−1", "to_charge": "0", "above_valence_edge_in_hse06_ev": 3.22, "below_conduction_edge_in_hse06_ev": 1.93}, {"from_charge": "−1", "to_charge": "−2", "above_valence_edge_in_hse06_ev": 5.36, "below_conduction_edge_in_hse06_ev": -0.22, "notes_on_hse06": ["Here it lies within the conduction band."]}, {"from_charge": "−2", "to_charge": "−1", "above_valence_edge_in_hse06_ev": 0.78, "below_conduction_edge_in_hse06_ev": 4.36}], "u_by_charge_in_hse06_ev": {"−1": -1.11}, "states_in_hse06": [{"charge": "+1", "unpaired_electrons": 1, "carriers": "some trapped elsewhere in the film", "lowest_of_the_charges_tried_at_fermi_levels": "below 1.03 eV", "formation_energy_in_r2scan_ev": 8.6, "correction_included_in_hse06_ev": -0.15, "bonds_of_the_added_C": "O at 1.26, O at 1.29, O at 1.29 Å", "atoms_with_most_spin": [{"atom": "O69", "spin": 0.58, "from_the_added_atom_angstrom": 6.3, "bonds": "Zr at 2.18, Zr at 2.19, Zr at 2.28 Å"}, {"atom": "O36", "spin": 0.39, "from_the_added_atom_angstrom": 5.9, "bonds": "Zr at 1.95, Zr at 2.11 Å"}], "other_minima": [{"uncorrected_energy_over_this_in_hse06_ev": 0.19, "unpaired_electrons": 1}], "unpaired_electrons_tried_in_either_method": [1], "starts": {"HSE06": 3, "r²SCAN": 9}, "largest_force_ev_per_angstrom": 0.029, "relaxed_positions_of_atoms_that_moved_over_0.15_angstrom": {"O10": [10.78, 1.05, 11.17], "O13": [9.33, -0.31, 6.55], "O14": [0.57, 9.42, 3.87], "O15": [7.32, 9.78, 7.94], "O17": [2.21, 2.22, 8.18], "O18": [2.2, 0.49, 3.01], "O35": [10.36, 11.25, 2.69], "O36": [4.7, 11.13, 4.73], "O38": [1.68, 3.11, 3.42], "O43": [-1.02, 3.62, 2.07], "O58": [-0.08, 0.41, 8.35], "O59": [1.8, 0.07, 11.08], "O65": [1.6, 2.12, 11.89], "O69": [5.19, 10.98, 6.84], "Zr78": [0.08, 2.08, 2.88], "Zr80": [6.31, 0.07, 3.19], "Zr81": [9.06, -0.4, 0.96], "Zr82": [0.64, 1.47, 6.83], "Zr84": [1.49, 9.88, 2.15], "Zr92": [3.93, 1.19, 7.62], "Zr101": [2.76, 10.89, 4.82], "C108": [1.08, 1.12, 11.26]}}, {"charge": "0", "unpaired_electrons": 0, "lowest_of_the_charges_tried_at_fermi_levels": "above 1.03 eV and below 4.12 eV", "formation_energy_in_r2scan_ev": 8.98, "bonds_of_the_added_C": "O at 1.26, O at 1.29, O at 1.29 Å", "unpaired_electrons_tried_in_either_method": [0], "starts": {"HSE06": 1, "r²SCAN": 8}, "largest_force_ev_per_angstrom": 0.01, "relaxed_positions_of_atoms_that_moved_over_0.15_angstrom": {"O10": [10.77, 1.07, 11.19], "O13": [9.28, -0.33, 6.56], "O14": [0.54, 9.41, 3.88], "O15": [7.37, 9.69, 7.96], "O17": [2.21, 2.21, 8.16], "O27": [10.0, 9.6, 10.68], "O36": [4.59, 11.25, 4.43], "O38": [1.71, 3.1, 3.42], "O39": [4.88, 0.91, 1.93], "O43": [-0.99, 3.61, 2.08], "O54": [2.73, 1.38, 5.81], "O56": [7.39, 0.64, 1.49], "O58": [-0.09, 0.4, 8.36], "O59": [1.78, 0.06, 11.05], "O65": [1.63, 2.13, 11.85], "Zr78": [0.12, 2.04, 2.88], "Zr80": [6.31, 0.07, 3.18], "Zr81": [9.05, -0.4, 0.96], "Zr82": [0.71, 1.45, 6.86], "Zr84": [1.46, 9.88, 2.14], "Zr92": [4.07, 1.08, 7.55], "Zr101": [2.8, 10.9, 4.76], "C108": [1.08, 1.13, 11.24]}}, {"charge": "−1", "unpaired_electrons": 1, "carriers": "on or beside the defect", "formation_energy_in_r2scan_ev": 12.76, "correction_included_in_hse06_ev": 0.29, "bonds_of_the_added_C": "O at 1.31, O at 1.31, O at 1.32 Å", "atoms_with_most_spin": [{"atom": "Zr78", "spin": 0.31, "from_the_added_atom_angstrom": 2.4, "bonds": "O at 2.06, O at 2.09, O at 2.20, O at 2.21, O at 2.25, O at 2.34, O at 2.50 Å"}, {"atom": "C108", "spin": 0.26}], "unpaired_electrons_tried_in_either_method": [1], "starts": {"HSE06": 1, "r²SCAN": 12}, "largest_force_ev_per_angstrom": 0.021, "relaxed_positions_of_atoms_that_moved_over_0.15_angstrom": {"O10": [10.74, 1.19, 11.41], "O13": [9.28, -0.32, 6.58], "O15": [7.36, 9.7, 7.97], "O17": [2.2, 2.21, 8.15], "O36": [4.54, 11.25, 4.41], "O58": [-0.15, 0.48, 8.4], "O59": [1.75, 0.08, 11.16], "O65": [1.76, 2.27, 11.8], "Zr78": [0.26, 1.9, 2.72], "Zr81": [9.06, -0.38, 0.99], "Zr82": [0.67, 1.45, 6.85], "Zr84": [1.41, 9.89, 2.13], "Zr92": [4.05, 1.08, 7.53], "C108": [1.1, 1.18, 11.44]}}, {"charge": "−2", "unpaired_electrons": 0, "carriers": "on or beside the defect", "lowest_of_the_charges_tried_at_fermi_levels": "above 4.12 eV", "formation_energy_in_r2scan_ev": 15.5, "correction_included_in_hse06_ev": 0.75, "bonds_of_the_added_C": "O at 1.28, O at 1.28, Zr at 2.36 Å", "unpaired_electrons_tried_in_either_method": [0, 2], "starts": {"HSE06": 1, "r²SCAN": 24}, "largest_force_ev_per_angstrom": 0.014, "relaxed_positions_of_atoms_that_moved_over_0.15_angstrom": {"O7": [4.82, 0.75, 9.35], "O10": [10.06, 1.55, 11.95], "O13": [9.32, -0.29, 6.57], "O14": [0.7, 9.41, 4.09], "O17": [2.23, 2.22, 8.16], "O32": [11.4, 3.54, 10.06], "O35": [10.45, 10.82, 2.64], "O36": [4.48, 11.28, 4.39], "O38": [1.68, 3.03, 3.16], "O43": [-0.84, 3.93, 2.14], "O44": [10.69, 1.3, 4.62], "O54": [2.71, 1.39, 5.79], "O58": [-0.15, 0.5, 8.46], "O59": [1.56, -0.22, 11.04], "O65": [1.99, 1.85, 11.65], "Zr78": [0.19, 1.75, 2.5], "Zr82": [0.73, 1.47, 6.94], "Zr84": [1.38, 9.77, 2.19], "C108": [2.34, 0.8, 11.0]}}]}